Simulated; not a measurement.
{"series": "Core levels after adsorption of HfBr4 on TiN(111)", "what_changes": "how the surface is ended", "about": "These values are gathered from the members' own records, and the series may have further members that aren't given here. A pair of members is compared in the methods that have both. The methods disagree on it if two put it in opposite orders, each by more than any stated margin, and it's otherwise too close to tell if one is within that margin. Signs are counted likewise. A percentage is null where the mean size is within the margin. Agreement between methods doesn't show that they're right.", "quantities": [{"quantity": "Hf 4f7/2 binding energy from the Fermi level, in eV", "methods_and_checks": ["Plane-wave PAW DFT in VASP 6.6.1, as the difference of total energies with and without a core hole, corrected on a surface for the hole's periodic images. Each functional takes the same structure, which r²SCAN+rVV10 in our DFT code relaxed, mostly from a learned potential's proposal. Each element's binding energies are tied to one measured line, so the functionals' agreement on their size shows little, and it's their changes between members that test them. The runs have a frozen core, and on our test molecules r²SCAN's 2p shifts of Al, Si, P and S were on average 6 to 7% larger than all-electron PySCF's, by up to 0.6 eV, and some metals' were off by as large a share or more. A small shift whose initial- and final-state parts nearly cancel can be off by a larger one. A member with unlike atoms of an element gives the sort that its note names. Unless the quantity names an element, that atom can be of another element from one member to the next, as the one that binds comes first. Outside metals each face has its own zero, its vacuum level, so a change of binding energy between faces includes that of their potentials, and spectra wouldn't show it as it stands. Members can differ in their site and coverage, and their own records have the known errors."], "members": [{"member": "TiN(111), with a full layer of NH in the places of the next N", "note": "4f7/2 of Hf in HfBr4, bonded to 4 Br, and to 3 N of the surface; its sort is unchecked against measurements", "r²SCAN": 16.66, "RPBE": 16.37, "PBEsol": 16.27}, {"member": "TiN(111), with a full layer of O in the places of the next N, and H on one O in three", "note": "4f7/2 of Hf in HfBr4, bonded to 4 Br, and to O of the surface; its sort is unchecked against measurements", "r²SCAN": 16.84, "RPBE": 16.58, "PBEsol": 16.47}], "agreement": {"margin": 0.1, "all methods": {"on_each_member's_sign": {"agree": 2, "disagree": 0}, "on_each_pair's_order": {"agree": 1, "disagree": 0}}, "RPBE against r²SCAN": {"on_each_member's_sign": {"agree": 2, "disagree": 0}, "on_each_pair's_order": {"agree": 1, "disagree": 0}, "mean_difference": -0.275, "mean_absolute_difference_as_percent_of_the_mean_size": 1.6, "mean_absolute_difference_in_changes_between_members_as_percent_of_their_mean_size": 16.7}, "PBEsol against r²SCAN": {"on_each_member's_sign": {"agree": 2, "disagree": 0}, "on_each_pair's_order": {"agree": 1, "disagree": 0}, "mean_difference": -0.38, "mean_absolute_difference_as_percent_of_the_mean_size": 2.3, "mean_absolute_difference_in_changes_between_members_as_percent_of_their_mean_size": 11.1}}}, {"quantity": "shift from free HfBr4's Hf bonded to 4 Br, in eV", "methods_and_checks": ["Plane-wave PAW DFT in VASP 6.6.1, as the difference of total energies with and without a core hole, corrected on a surface for the hole's periodic images. Each functional takes the same structure, which r²SCAN+rVV10 in our DFT code relaxed, mostly from a learned potential's proposal. Each element's binding energies are tied to one measured line, so the functionals' agreement on their size shows little, and it's their changes between members that test them. The runs have a frozen core, and on our test molecules r²SCAN's 2p shifts of Al, Si, P and S were on average 6 to 7% larger than all-electron PySCF's, by up to 0.6 eV, and some metals' were off by as large a share or more. A small shift whose initial- and final-state parts nearly cancel can be off by a larger one. A member with unlike atoms of an element gives the sort that its note names. Unless the quantity names an element, that atom can be of another element from one member to the next, as the one that binds comes first. Outside metals each face has its own zero, its vacuum level, so a change of binding energy between faces includes that of their potentials, and spectra wouldn't show it as it stands. Members can differ in their site and coverage, and their own records have the known errors."], "members": [{"member": "TiN(111), with a full layer of NH in the places of the next N", "note": "4f7/2 of Hf in HfBr4, bonded to 4 Br, and to 3 N of the surface; counted from free HfBr4's Hf bonded to 4 Br; its sort is unchecked against measurements", "r²SCAN": -4.78, "RPBE": -4.72, "PBEsol": -4.68}, {"member": "TiN(111), with a full layer of O in the places of the next N, and H on one O in three", "note": "4f7/2 of Hf in HfBr4, bonded to 4 Br, and to O of the surface; counted from free HfBr4's Hf bonded to 4 Br; its sort is unchecked against measurements", "r²SCAN": -3.56, "RPBE": -3.55, "PBEsol": -3.46}], "agreement": {"margin": 0.1, "all methods": {"on_each_member's_sign": {"agree": 2, "disagree": 0}, "on_each_pair's_order": {"agree": 1, "disagree": 0}}, "RPBE against r²SCAN": {"on_each_member's_sign": {"agree": 2, "disagree": 0}, "on_each_pair's_order": {"agree": 1, "disagree": 0}, "mean_difference": 0.035, "mean_absolute_difference_as_percent_of_the_mean_size": 0.8, "mean_absolute_difference_in_changes_between_members_as_percent_of_their_mean_size": 4.1}, "PBEsol against r²SCAN": {"on_each_member's_sign": {"agree": 2, "disagree": 0}, "on_each_pair's_order": {"agree": 1, "disagree": 0}, "mean_difference": 0.1, "mean_absolute_difference_as_percent_of_the_mean_size": 2.4, "mean_absolute_difference_in_changes_between_members_as_percent_of_their_mean_size": 0.0}}}, {"quantity": "Br 3d5/2 binding energy from the Fermi level, in eV", "methods_and_checks": ["Plane-wave PAW DFT in VASP 6.6.1, as the difference of total energies with and without a core hole, corrected on a surface for the hole's periodic images. Each functional takes the same structure, which r²SCAN+rVV10 in our DFT code relaxed, mostly from a learned potential's proposal. Each element's binding energies are tied to one measured line, so the functionals' agreement on their size shows little, and it's their changes between members that test them. The runs have a frozen core, and on our test molecules r²SCAN's 2p shifts of Al, Si, P and S were on average 6 to 7% larger than all-electron PySCF's, by up to 0.6 eV, and some metals' were off by as large a share or more. A small shift whose initial- and final-state parts nearly cancel can be off by a larger one. A member with unlike atoms of an element gives the sort that its note names. Unless the quantity names an element, that atom can be of another element from one member to the next, as the one that binds comes first. Outside metals each face has its own zero, its vacuum level, so a change of binding energy between faces includes that of their potentials, and spectra wouldn't show it as it stands. Members can differ in their site and coverage, and their own records have the known errors."], "members": [{"member": "TiN(111), with a full layer of NH in the places of the next N", "note": "3d5/2 of Br in HfBr4, bonded to Hf; its sort is unchecked against measurements", "r²SCAN": 68.22, "RPBE": 68.24, "PBEsol": 68.27}, {"member": "TiN(111), with a full layer of O in the places of the next N, and H on one O in three", "note": "3d5/2 of Br in HfBr4, bonded to Hf; its sort is unchecked against measurements", "r²SCAN": 68.97, "RPBE": 69.01, "PBEsol": 68.99}], "agreement": {"margin": 0.1, "all methods": {"on_each_member's_sign": {"agree": 2, "disagree": 0}, "on_each_pair's_order": {"agree": 1, "disagree": 0}}, "RPBE against r²SCAN": {"on_each_member's_sign": {"agree": 2, "disagree": 0}, "on_each_pair's_order": {"agree": 1, "disagree": 0}, "mean_difference": 0.03, "mean_absolute_difference_as_percent_of_the_mean_size": 0.0, "mean_absolute_difference_in_changes_between_members_as_percent_of_their_mean_size": 2.7}, "PBEsol against r²SCAN": {"on_each_member's_sign": {"agree": 2, "disagree": 0}, "on_each_pair's_order": {"agree": 1, "disagree": 0}, "mean_difference": 0.035, "mean_absolute_difference_as_percent_of_the_mean_size": 0.1, "mean_absolute_difference_in_changes_between_members_as_percent_of_their_mean_size": 4.0}}}, {"quantity": "shift from free HfBr4's Br bonded to Hf, in eV", "methods_and_checks": ["Plane-wave PAW DFT in VASP 6.6.1, as the difference of total energies with and without a core hole, corrected on a surface for the hole's periodic images. Each functional takes the same structure, which r²SCAN+rVV10 in our DFT code relaxed, mostly from a learned potential's proposal. Each element's binding energies are tied to one measured line, so the functionals' agreement on their size shows little, and it's their changes between members that test them. The runs have a frozen core, and on our test molecules r²SCAN's 2p shifts of Al, Si, P and S were on average 6 to 7% larger than all-electron PySCF's, by up to 0.6 eV, and some metals' were off by as large a share or more. A small shift whose initial- and final-state parts nearly cancel can be off by a larger one. A member with unlike atoms of an element gives the sort that its note names. Unless the quantity names an element, that atom can be of another element from one member to the next, as the one that binds comes first. Outside metals each face has its own zero, its vacuum level, so a change of binding energy between faces includes that of their potentials, and spectra wouldn't show it as it stands. Members can differ in their site and coverage, and their own records have the known errors."], "members": [{"member": "TiN(111), with a full layer of NH in the places of the next N", "note": "3d5/2 of Br in HfBr4, bonded to Hf; counted from free HfBr4's Br bonded to Hf; its sort is unchecked against measurements", "r²SCAN": -5.53, "RPBE": -5.46, "PBEsol": -5.37}, {"member": "TiN(111), with a full layer of O in the places of the next N, and H on one O in three", "note": "3d5/2 of Br in HfBr4, bonded to Hf; counted from free HfBr4's Br bonded to Hf; its sort is unchecked against measurements", "r²SCAN": -3.73, "RPBE": -3.73, "PBEsol": -3.63}], "agreement": {"margin": 0.1, "all methods": {"on_each_member's_sign": {"agree": 2, "disagree": 0}, "on_each_pair's_order": {"agree": 1, "disagree": 0}}, "RPBE against r²SCAN": {"on_each_member's_sign": {"agree": 2, "disagree": 0}, "on_each_pair's_order": {"agree": 1, "disagree": 0}, "mean_difference": 0.035, "mean_absolute_difference_as_percent_of_the_mean_size": 0.8, "mean_absolute_difference_in_changes_between_members_as_percent_of_their_mean_size": 3.9}, "PBEsol against r²SCAN": {"on_each_member's_sign": {"agree": 2, "disagree": 0}, "on_each_pair's_order": {"agree": 1, "disagree": 0}, "mean_difference": 0.13, "mean_absolute_difference_as_percent_of_the_mean_size": 2.8, "mean_absolute_difference_in_changes_between_members_as_percent_of_their_mean_size": 3.3}}}]}